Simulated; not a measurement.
{"formula": "ScRhBi2", "space_group": "P4/nmm", "property": "electric field gradients and quadrupole couplings", "method": {"name": "r²SCAN", "program": "dft", "known_error": "In our tests on 74 crystals, none a known magnet or with a U, 83 quadrupole couplings lay typically 10% from the measured ones, but small ones can be far off, and in four salts with nearly degenerate d orbitals Fe's Mössbauer splittings were mostly 1.6 to 3 times too large."}, "notes": ["The gradients are for atoms at rest. Vzz is the tensor's principal value of largest size. A coupling is the size of eQVzz/h, for the isotope's tabulated quadrupole moment Q (Stone, IAEA, INDC(NDS)-0833, 2021, and for Bi arXiv:2503.19488). A site's number counts its element's sites in the structure's order. The gradients are calculated with harder PAW data than usual, which can change the gradients at elements other than Bi by about a tenth.", "Spin–orbit coupling is left out, which can move the gradients at and beside Bi. In our tests it moved some heavy elements' by next to nothing, and Bi's in Bi₂Se₃ by over half.", "The gradients are those of the magnetic state, whose order, uneven filling of the orbitals or slight distortion can give a site a gradient or an asymmetry that the structure's symmetry forbids. Where it makes a site's atoms differ, the largest is given. An NQR line leaves out the hyperfine field of that order, which would split it."], "caution": "Some of these results are doubtful; see the notes after them.", "structure": {"origin_choice": 2, "cell": {"a": 4.492, "c": 9.144}, "sites": [["Sc", "2c", 0.25, 0.25, 0.2098], ["Rh", "2a", 0.75, 0.25, 0], ["Bi", "2b", 0.75, 0.25, 0.5], ["Bi", "2c", 0.25, 0.25, 0.823]], "relaxed_in": "r²SCAN", "starting_structure": "a calculated one from the Alexandria database"}, "values": {"sites": {"Sc": {"Vzz_1e21_V_per_m2": -0.11, "asymmetry": 0.51, "isotope": "45Sc", "quadrupole_coupling_size_MHz": 0.593, "highest_NQR_line_MHz": 0.124}, "Rh": {"Vzz_1e21_V_per_m2": null}, "Bi1": {"Vzz_1e21_V_per_m2": -37.0, "asymmetry": 0.04, "Vzz_axis": "along c", "isotope": "209Bi", "quadrupole_coupling_size_MHz": 377, "highest_NQR_line_MHz": 62.9}, "Bi2": {"Vzz_1e21_V_per_m2": 17.1, "asymmetry": 0.04, "Vzz_axis": "along c", "isotope": "209Bi", "quadrupole_coupling_size_MHz": 175, "highest_NQR_line_MHz": 29.1}}}, "ground_state": {"method": "r²SCAN", "program": "dft", "energy_above_hull_meV_per_atom": 136, "magnetic_order": "antiferromagnetic", "kind_of_order_is_decided_in_this_method": false}, "notes_on_the_results": {"notes": ["In 10²¹ V/m², Vzz comes out as +0.44 (asymmetry 0.49) at Rh. That isn't given as a value, since it changes much with the k-points.", "By Löwdin's projections, Bi1's p orbital along the axis of Vzz holds 1.28 electrons, and the two across it 1.03 each on average; Bi2's p orbital along the axis of Vzz holds 1.09 electrons, and the two across it 1.18 each on average. These counts move charge from anions to cations, so they compare only between sites with like neighbours, and to about 0.03 electron. In our tests such counts followed large changes of a gradient, but not always those of about 10%.", "At Sc, a coarser mesh of k-points may change the gradient by up to a quarter, or by 0.04 × 10²¹ V/m² where it is small.", "The remaining notes are on the crystal's structure and ground state.", "The magnetic order is undecided, since the lowest states are too close to rank with confidence. DFT often gives a metal weak moments that the real one lacks, so this one's may not be real."]}, "run_times": {"this_property": ["r²SCAN single point with electric field gradients, 2 runs (16 atoms, spin-polarised, 800 eV cutoff): 71 s (240 k-points) and 2.1 min (540 k-points) on 16 vCPUs (AMD EPYC).", "r²SCAN single point (16 atoms, 243 k-points, spin-polarised): 27 s on 16 vCPUs (AMD EPYC).", "Together these used 60 vCPU-minutes."]}}